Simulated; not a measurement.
{"material": "amorphous Pr₀.₉Sc₀.₁O₁.₅ on monolayer MoS₂", "family": "amorphous insulators on monolayer channels", "design": {"channel": "MoS2", "host": "Pr", "guest": "Sc", "share": 0.1, "nitrogen": 0}, "what": "band alignment of amorphous Pr₀.₉Sc₀.₁O₁.₅ and monolayer MoS₂, as the mean of 16 stacks", "method": "A stack is periodic, with one perfect trigonal prismatic sheet of 12 formula units between the two faces of a film of the insulator. The film was melted and quenched alone by the learned potential PET-MAD, with every mass set to 25 u, and four hydrogens on each face, which extra anions balance (two H₂O in an oxide). Restraints kept it within 21 Å, the anions apart, and each hydrogen on an anion near its face. That potential, with D3's dispersion, laid the sheet on the film and set the stack's height. Then r²SCAN+rVV10 relaxed its atoms for up to about eight steps at Γ, and r²SCAN at one other k-point lined up the sheet and the film's middle by the potentials at their atoms. The insulator's edges are medians over 6 cells of the glass alone, which PET-MAD quenched and r²SCAN relaxed. They are from PBE0 with 1/ε∞ of exact exchange, in one snapshot of PET-MAD's zero-point and 300 K vibrations. The sheet is cut from the 2H crystal, as r²SCAN+rVV10 relaxes that. Its edges are the free sheet's in HSE06, each moved as spin–orbit coupling moves r²SCAN's. The code is our DFT code, but for the crystal, the spin–orbit shifts and the glass's ε∞, which are VASP's. The optical permittivity is from r²SCAN in VASP.", "check_against_measurements": {"summary": "This method failed its check, against 20 barriers for holes by photoemission on MoS₂ and WS₂ of one or more layers. A change of insulator was 1.31 eV off (root mean square), where 0.5 was allowed and predicting no change gives 1.28. The values were 1.0 eV off, and the worst, one each of TiO₂ and ZnO, 2.5 eV. Three changes of channel on silica were 0.95 eV off, against 0.57. Six conduction edges by internal photoemission were from 0.4 eV too low to 1.4 eV too high. These figures are from before hydrogen was tethered to the anions in the melt. The channel's gap, which the barrier for electrons subtracts, is unchecked, as are the density, the permittivity and the bonds.", "properties": {}}, "known_limit": "Where our DFT code holds a lanthanide's 4f shell in the core, it uses pslibrary's PAW files with an added f projector. That projector was set by agreement with VASP, so a repeat in VASP isn't wholly independent.", "caveats": ["The barriers rest on the dipoles of the film's faces, which the potential and the assumed amount of hydrogen set, and the standard errors leave that out. The potential feels no long-range field, and nothing keeps a film unpolarised. So a stack's barriers are for the film's middle, between faces whose own can differ by 2 eV. An insulator that is grown on a sheet may meet it quite differently, and its screening of the sheet's gap isn't included.", "A stack has a gap if r²SCAN gives it over 0.3 eV at its one k-point. The others are averaged in, and the mean is unsound if they are the majority.", "The learned potential treated Pr as La. DFT has Pr with its 4f shell in the core, so the edges leave out any 4f levels.", "By our own rule, a cell is partly crystallised if its cations' strongest Bragg peak is over half a perfect crystal's. Glassy ones have 0.15 to 0.4 of it, and some lie between.", "The hybrid's gaps of these glasses can miss those of real films by about 2 eV either way. Silica's is 9.9 eV against a measured 8.9 (Afanas'ev and Stesmans, 2000).", "The quick quench leaves defects in some films, such as molecules of water, or silicon with under four anions."], "percent_of_stacks_with_a_gap": 75.0, "channel_gap_ev": 2.088, "values": {"electron_barrier_ev": 3.476, "hole_barrier_ev": -0.607, "insulator_gap_ev": 4.958, "density_g_cm3": 5.99, "optical_permittivity": 4.099}, "standard_errors_of_sampling": {"electron_barrier_ev": 0.09, "hole_barrier_ev": 0.077, "insulator_gap_ev": 0.072, "density_g_cm3": 0.06, "optical_permittivity": 0.039}, "standard_deviation_between_stacks_ev": 0.273, "with_the_glass_edges_from": {"r2scan": {"electron_barrier_ev": 2.965, "hole_barrier_ev": -1.47}, "hse06": {"electron_barrier_ev": 3.25, "hole_barrier_ev": -0.819}, "dielectric_dependent_pbe0_at_rest": {"electron_barrier_ev": 3.57, "hole_barrier_ev": -0.463}}, "partly_crystallised_but_counted_with_the_rest": {"stacks": "2 of 16", "cells_of_the_glass": "2 of 6"}, "estimate_for_four_sheets": {"how": "No such stack was calculated. Four free sheets' edges are placed by the potentials at their outermost sheet's atoms, in the monolayer's line-up. They are from a 6×6 k-mesh, which can widen the gap by about 0.1 eV.", "electron_barrier_ev": 3.484, "hole_barrier_ev": -0.067, "channel_gap_ev": 1.541}, "definitions": "The barrier for holes is the channel's valence edge less the insulator's, and that for electrons is the insulator's conduction edge less the channel's. By our own rule, the glass's valence edge passes over one filled level for every 20 anions, which in oxides usually puts it 0.2 to 0.7 eV under the highest, and with nitrogen can put it further. Its conduction edge passes over up to as many empty levels that are spread over fewer than ten atoms.", "run_times": ["r²SCAN and HSE06 on the channel in our DFT code, 2 runs (3 to 12 atoms): 8 to 30 s each on 16 vCPUs (AMD EPYC, Intel Xeon).", "melt, quench and vibrations of the glass with PET-MAD, 6 runs (95 atoms): 1,530 to 3,794 s each on 4 vCPUs (AMD EPYC).", "r²SCAN relaxation of the glass in our DFT code, 6 runs (95 atoms): 206 to 412 s each on 16 vCPUs (AMD EPYC).", "levels of the glass in our DFT code, once with HSE06 and twice with dielectric-dependent PBE0, 6 runs (95 atoms): 290 to 715 s each on 16 vCPUs (AMD EPYC, Intel Xeon).", "melt and quench of the film with PET-MAD, 16 runs (112 atoms): 1,298 to 3,862 s each on 4 vCPUs (AMD EPYC, Intel Xeon).", "relaxation of the sheet on the film with PET-MAD and D3, 16 runs (148 atoms): 189 to 588 s each on 4 vCPUs (AMD EPYC, Intel Xeon).", "r²SCAN+rVV10 relaxation of the stack in our DFT code, 16 runs (148 atoms): 79 to 340 s each on 16 vCPUs (AMD EPYC, Intel Xeon)."]}